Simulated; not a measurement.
{"series": "Ir(CH3C(O)CC(CH3)O)(acac)2* (acac is acetylacetonate, C5H7O2), on the clean faces of conductors", "what_changes": "the face", "about": "These values are gathered from the members' own records, and the series may have further members that aren't given here. A pair of members is compared in the methods that have both. The methods disagree on it if two put it in opposite orders, each by more than any stated margin, and it's otherwise too close to tell if one is within that margin. Signs are counted likewise. A percentage is null where the mean size is within the margin. Agreement between methods doesn't show that they're right.", "quantities": [{"quantity": "the energy of Ir(solid) + 15 CH4(g) + 6 H2O(g) → Ir(CH3C(O)CC(CH3)O)(acac)2* + 26 H2(g), in eV", "methods_and_checks": ["Plane-wave PAW DFT. rev-vdW-DF2 made the structures and vibrations, from starts that learned potentials proposed, and r²SCAN+rVV10, optB88-vdW and RPBE are single points on those structures. optB88-vdW is close kin to rev-vdW-DF2, so their agreement shows little, and RPBE has no dispersion, so it binds large fragments too weakly. A star marks what is adsorbed. Each fragment is alone in its cell on a clean face, where a film that grows is crowded and rough. Energies are electronic, with no zero-point energy unless they say so. Against 9 binding energies of H, O and small molecules on Ru, Rh and Ir, derived from measurements, the mean absolute error was 0.33 eV (29% of the mean size) in rev-vdW-DF2, 0.49 (43%) in r²SCAN+rVV10, 0.33 (29%) in optB88-vdW and 0.29 (25%) in RPBE. In rev-vdW-DF2, all of them were too strong. RPBE's error is mostly that of NH₃ and two alkanes, which it binds too weakly or not at all. In rev-vdW-DF2, 7 differences between them of over 0.2 eV (0.61 on average) were 25% off, and 100% had the right sign. So rev-vdW-DF2 missed our pass mark (0.2 eV and 25%, with differences under 50% off and 85% right in sign). Trends between faces are barely tested. No measured case had a halogen, a precursor or a large ligand, or was on Mo or a compound. In all 26 whole reactions that were checked against tabulated enthalpies (of metal halides, carbonyls and RuO₄), all four methods put the way from the gaseous precursor to the film too far uphill, by a mean 1.6 to 1.9 eV a molecule (47% to 57% of the mean size). Their spread doesn't show this error, and how it's shared among the steps is unknown."], "members": [{"member": "Ir(111)", "rev-vdW-DF2": 14.65, "r²SCAN+rVV10": 15.75, "optB88-vdW": 14.03, "RPBE": 22.19}, {"member": "Ir(211)", "rev-vdW-DF2": 13.21, "r²SCAN+rVV10": 14.36, "optB88-vdW": 12.6, "RPBE": 20.12}], "agreement": {"margin": 0.05, "all methods but RPBE": {"on_each_member's_sign": {"agree": 2, "disagree": 0}, "on_each_pair's_order": {"agree": 1, "disagree": 0}}, "all methods": {"on_each_member's_sign": {"agree": 2, "disagree": 0}, "on_each_pair's_order": {"agree": 1, "disagree": 0}}, "r²SCAN+rVV10 against rev-vdW-DF2": {"on_each_member's_sign": {"agree": 2, "disagree": 0}, "on_each_pair's_order": {"agree": 1, "disagree": 0}, "mean_difference": 1.12, "mean_absolute_difference_as_percent_of_the_mean_size": 8.1, "mean_absolute_difference_in_changes_between_members_as_percent_of_their_mean_size": 3.5}, "optB88-vdW against rev-vdW-DF2": {"on_each_member's_sign": {"agree": 2, "disagree": 0}, "on_each_pair's_order": {"agree": 1, "disagree": 0}, "mean_difference": -0.615, "mean_absolute_difference_as_percent_of_the_mean_size": 4.4, "mean_absolute_difference_in_changes_between_members_as_percent_of_their_mean_size": 0.7}, "RPBE against rev-vdW-DF2": {"on_each_member's_sign": {"agree": 2, "disagree": 0}, "on_each_pair's_order": {"agree": 1, "disagree": 0}, "mean_difference": 7.23, "mean_absolute_difference_as_percent_of_the_mean_size": 51.9, "mean_absolute_difference_in_changes_between_members_as_percent_of_their_mean_size": 43.8}}}]}